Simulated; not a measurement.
{"formula": "RbMgPO4", "space_group": "Pnma", "property": "surface energy and band edges", "of": {"face": "(0 0 1)", "termination": "O, with Rb at 0.16 Å beneath it as cut"}, "method": {"name": "r²SCAN on a slab, with HSE06 for the band edges that are marked so", "program": "dft", "known_error": "In our tests on ten faces, ionisation energies were on average 0.4 eV off in HSE06 and 0.8 in r²SCAN, and up to 1.1 and 1.7 too low (MgO), and seven faces' affinities 0.3 and 0.4 eV off on average, and up to 0.9 and 1.2; the surface energy is untested."}, "notes": ["The band edges are the crystal's own, and leave out the face's states in the gap.", "The cut breaks 8.4 Rb–O (3.64 Å) and 4.2 Mg–O (1.91 Å) bonds per nm², for the two new faces together.", "The slab is bare and stoichiometric. A learned potential (PET-OMat) chose its cut and starting positions, from which r²SCAN relaxed it, with its middle held. A reconstruction may have been missed.", "The remaining notes are on the crystal's structure and ground state.", "A real form can lie above another if it is made at high pressure or temperature. DFT can also misrank two forms, as r²SCAN puts rutile above anatase, and hcp Co above bcc.", "The gap in r²SCAN is typically 20 to 30% too narrow, by our tests."], "caution": "Some of these results are doubtful; see the notes after them.", "structure": {"cell": {"a": 8.652, "b": 5.536, "c": 9.628}, "sites": [["Rb", "4c", 0.0269, 0.25, 0.1825], ["Mg", "4c", 0.33, 0.25, 0.8971], ["P", "4c", 0.2232, 0.25, 0.56], ["O", "4c", 0.0487, 0.25, 0.5812], ["O", "4c", 0.3091, 0.25, 0.6992], ["O", "8d", 0.2262, 0.5247, -0.023]], "relaxed_in": "r²SCAN", "starting_structure": "a calculated one from the Materials Project", "slab": {"atoms": 84, "thickness_A": 28.9, "surface_cell": {"a": 5.54, "b": 8.65, "gamma": 90.0}}}, "values": {"surface_energy_J_per_m2": 0.49, "ionisation_energy_eV": 5.66, "electron_affinity_eV": 0.72, "ionisation_energy_hse06_eV": 6.5, "electron_affinity_hse06_eV": 0.5, "gap_at_face_eV": 4.67, "filled_surface_states_above_valence_top_eV": 0.27, "tensile_surface_stress_averaged_over_directions_N_per_m": 0.9, "outer_atoms_move_out_from_slab_middle_A": {"O": -0.51}}, "ground_state": {"method": "r²SCAN", "program": "dft", "energy_above_hull_meV_per_atom": 13, "magnetic_order": "none"}, "notes_on_the_results": {"notes": ["The surface stress isn't converged with thickness: a thinner slab gives 0.4 N/m.", "The remaining notes are on the crystal's structure and ground state.", "The crystal's relaxation moved far from the starting structure.", "The crystal lies 13 meV per atom above another structure of this formula, one from the Materials Project in space group Pna2_1."]}, "run_times": {"this_property": ["The learned potential PET-OMat, first guess at the structure, which DFT may not use (28 atoms): 12 s on 4 vCPUs (AMD EPYC).", "The learned potential PET-OMat, screening and relaxations of candidate slabs, 3 runs (at most 128 atoms): from 9.1 min (1 face) to 29 min (13 faces) on 16 vCPUs (AMD EPYC), summing to 52 min.", "r²SCAN relaxation in a fixed cell, 4 runs (6 k-points, cell with vacuum): from 22 s (56 atoms, 6 steps) to 71 s (84 atoms, 9 steps) on 16 vCPUs, summing to 2.9 min.", "r²SCAN relaxation in a fixed cell (56 atoms, 6 k-points, cell with vacuum, 9 steps): 5 s on one H100 GPU.", "r²SCAN single point, 6 runs: from 14 s (28 atoms, 36 k-points) to 86 s (56 atoms, 12 k-points, cell with vacuum) on 4 vCPUs, summing to 3.9 min.", "r²SCAN single point, 3 runs (cell with vacuum): from 22 s (56 atoms, 6 k-points) to 37 s (84 atoms, 12 k-points) on 16 vCPUs, summing to 84 s.", "r²SCAN single point with band energies, 2 runs (84 atoms, 12 k-points, cell with vacuum): 58 s (bands at 18 k-points) and 2.9 min (bands at 22 k-points) on 16 vCPUs (Intel Xeon).", "r²SCAN single point with band energies, 2 runs (28 atoms, bands at 1 k-point): 11 s (18 k-points) and 12 s (16 k-points) on 4 vCPUs (AMD EPYC).", "HSE06 single point, 2 runs: 14 s (28 atoms, 18 k-points) and 83 s (56 atoms, 6 k-points, cell with vacuum) on 16 vCPUs (AMD EPYC).", "Together these used 17 vCPU-hours and 5 s of an H100.", "These runs were for 3 cuts of its faces together."]}}